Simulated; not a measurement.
{"formula": "Pd2As2O7", "space_group": "C2/c", "property": "relaxed structure and formation energy", "method": {"name": "r²SCAN", "program": "dft", "known_error": "On oxides and halides in our tests, it missed measured formation enthalpies by 0.07 eV per atom and volumes by 1% on average. Its competing phases and elements may have used any of our builds. Put on one zero, their energies agreed within 0.13 meV per atom in nine of ten, but about one magnetic run in fifty ended in another state."}, "notes": ["A learned potential took the relaxation's first steps, and DFT finished it. No distortion of lower symmetry was looked for, except any that an order of spins or orbitals brings, so the crystal may be unstable against one.", "The hull is built from a list of measured and predicted phases of these elements, in the same method. Most of those were relaxed by a learned potential and then loosely by DFT, which in a few left the potential's cell as it was.", "In our tests the cohesive energies of 22 transition metals missed by 0.4 eV per atom on average, and a compound carries its elements' errors in proportion.", "A label such as Pd1 counts that element's sites, in the structure's order.", "The formation energy is relative to fcc Pd (ferromagnetic in r²SCAN, unlike the real metal; the moments lower that metal by about 10 meV per Pd atom), black As (not its usual form) and O₂ molecules.", "Our list of phases has no other structure of this formula, so none was compared.", "In our tests on compounds of Rh, Ir, Pd, Pt or Au with oxygen or a halogen, the gap in r²SCAN was typically 30 to 50% narrower than HSE06's, which may itself be too wide."], "structure": {"cell": {"a": 13.492, "b": 5.304, "c": 8.381, "beta": 97.05}, "sites": [["Pd", "4a", 0, 0, 0], ["Pd", "4c", 0.25, 0.25, 0], ["As", "8f", 0.1136, 0.3854, 0.266], ["O", "4e", 0, 0.5507, 0.25], ["O", "8f", 0.1101, 0.2593, 0.0751], ["O", "8f", 0.1147, 0.1767, 0.4152], ["O", "8f", 0.2016, 0.394, 0.7838]], "relaxed_in": "r²SCAN", "before_relaxation": {"source": "a guess, made by putting other elements into another crystal's structure, and relaxing or resizing it with learned potentials", "space_group": "C2/c", "cell": {"a": 13.411, "b": 5.479, "c": 8.269, "beta": 97.27}, "sites": [["Pd", "4a", 0, 0, 0], ["Pd", "4c", 0.25, 0.25, 0], ["As", "8f", 0.1136, 0.3814, 0.2696], ["O", "4e", 0, 0.5455, 0.25], ["O", "8f", 0.1093, 0.2562, 0.0763], ["O", "8f", 0.1148, 0.1857, 0.4245], ["O", "8f", 0.2039, 0.4093, 0.7863]]}}, "values": {"formation_energy_eV_per_atom": -0.948, "energy_above_hull_meV_per_atom": 52, "cohesive_energy_eV_per_atom": 4.02, "band_gap_eV": 1.16, "gap_is_direct": false, "least_direct_gap_eV": 1.27, "density_g_per_cm3": 5.3, "volume_Å3_per_atom": 13.53, "magnetic_order": "none", "dimensions_of_bonding": 3, "is_polar": false, "nearest_neighbours_Å": {"As–O": 1.66, "Pd–O": 2.0}, "neighbours": {"Pd1 and Pd2": "4 O at 2.00 to 2.07 Å [PdO₄ square, angles 82 to 98°]", "As": "4 O at 1.66 to 1.76 Å [AsO₄ tetrahedron, angles 101 to 117°]", "O1": "2 As at 1.76 Å (120° apart)", "O2": "1 As at 1.73 Å and 2 Pd at 2.06 and 2.07 Å", "O3 and O4": "1 As at 1.66 to 1.67 Å and 1 Pd at 2.00 to 2.01 Å (As–O–Pd 120 to 130°)"}, "shortest_distances_of_other_pairs_Å": {"Pd–Pd": 3.62}, "lowest_mixture_of_other_formulas": [{"formula": "PdAs2O6", "space_group": "P-31m", "share_of_atoms": 0.818, "formation_energy_eV_per_atom": -1.092, "structure_is_from": "the Materials Project"}, {"formula": "PdO", "space_group": "P4_2/mmc", "share_of_atoms": 0.182, "formation_energy_eV_per_atom": -0.586, "structure_is_from": "the Materials Project"}], "energy_above_that_mixture_meV_per_atom": 52}, "notes_on_the_results": {"notes": ["Through its 4 O, each Pd shares corners with 2 Pd (Pd–O–Pd 123°) and 4 As. Through its 4 O, As shares corners with 4 Pd and 1 As (As–O–As 120°).", "The relaxed crystal is itself among the listed phases, one built by analogy with a form of Pd₂P₂O₇.", "No moments survive from a start with parallel spins.", "The band gap is indirect, from a point near k = (1, 0.4, 0) to a point near k = (0.51, 0, −0.33). The least direct gap lies at a point near k = (0.62, 0, −0.28). Here k is in the reciprocal axes of the conventional cell."]}, "run_times": {"relaxation_and_ground_state": ["The learned potential PET-MAD, first guess at the structure, which DFT may not use (22 atoms): 11 s on 4 vCPUs (AMD EPYC).", "r²SCAN single point (22 atoms, 36 k-points, spin-polarised): 22 s on 4 vCPUs (AMD EPYC).", "r²SCAN single point (22 atoms, 162 k-points): 24 s on 16 vCPUs (Intel Xeon).", "r²SCAN relaxation (22 atoms, 36 k-points, 8 steps): 12 s on 16 vCPUs (AMD EPYC).", "r²SCAN single point with band energies, 3 runs (22 atoms, 36 k-points): from 11 s (bands at 46 k-points) to 16 s (bands at 87 k-points) on 16 vCPUs, summing to 40 s.", "Together these used 22 vCPU-minutes."]}}